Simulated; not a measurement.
{"formula": "SrThN2", "space_group": "R-3m", "property": "effective masses", "method": {"name": "r²SCAN without spin–orbit coupling or phonons, as the bare bands' conductivity masses, averaged over each edge's carriers at 300 K", "program": "The DFT code and BoltzTraP2 26.3.1", "known_error": "We have no test on the bands of thorium, whose masses depend strongly on the functional."}, "notes": ["A carrier's mass is the harmonic mean over directions.", "The distance to the next band is the least at one k-point, among the states within 0.1 eV of the edge.", "In reality an actinide's 5f bands are much changed by spin–orbit coupling and by correlation, which are left out, so the figures for any edge that is made of them are only a rough guide.", "Coordinates of k are in the reciprocal axes of the conventional cell.", "The remaining notes are on the crystal's structure and ground state.", "The gap in r²SCAN is typically 20 to 30% too narrow, by our tests.", "With spin–orbit coupling a gap in r²SCAN is usually too narrow, so it needn't be nearer the real one than the gap without."], "caution": "The crystal's structure or ground state is in some doubt; see the notes after the results.", "values": {"electron_mass_mₑ": 0.46, "electron_masses_by_direction_mₑ": {"in the ab plane": 0.47, "along c": 0.43}, "electron_density_of_states_mass_mₑ": 1.1, "effective_density_of_conduction_states_at_300_K_per_cm3": 3e+19, "conduction_bottom_at": "zone-boundary point k = (0, 0.5, 1)", "distance_to_the_next_conduction_band_eV": 2.73, "hole_mass_mₑ": 0.92, "hole_masses_by_direction_mₑ": {"in the ab plane": 0.83, "along c": 1.2}, "hole_density_of_states_mass_mₑ": 2.7, "effective_density_of_valence_states_at_300_K_per_cm3": 1.1e+20, "valence_top_at": "zone-boundary point k = (0, 0.5, 1)", "distance_to_the_next_valence_band_eV": 0.02}, "structure": {"cell": {"a": 3.725, "c": 18.259}, "sites": [["Sr", "3a", 0, 0, 0], ["Th", "3b", 0, 0, 0.5], ["N", "6c", 0, 0, 0.2368]], "relaxed_in": "r²SCAN", "starting_structure": "a calculated one, made by putting other elements into a structure from the Materials Project or the Crystallography Open Database and relaxing it with the learned potential PET-OMat"}, "ground_state": {"method": "r²SCAN", "program": "dft", "energy_above_hull_meV_per_atom": 0, "magnetic_order": "none"}, "notes_on_the_results": {"notes": ["The remaining notes are on the crystal's structure and ground state.", "Learned potentials relaxed some other structures of this formula and put them higher, and DFT didn't calculate them, so one may still be lower."]}, "run_times": {"this_property": ["r²SCAN single point with band energies, 5 runs (4 atoms, 108 k-points): from 7 s (bands at 260 k-points) to 9 s (bands at 320 k-points) on 4 vCPUs (Intel Xeon), summing to 41 s.", "BoltzTraP2, band interpolation and Boltzmann transport (4 atoms, 4 bands, 616 irreducible k-points): 8 s on 4 vCPUs (AMD EPYC).", "Together these used 3.3 vCPU-minutes."]}}